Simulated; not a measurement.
{"material": "amorphous B₆₀N₃₀C₁₀ at 2.279 g/cm³", "family": "covalent amorphous films", "design": {"base": "B", "second": "N", "second_percent": 30, "third": "C", "third_percent": 10, "fourth": null, "fourth_percent": 0, "packing": 71}, "nominal_atomic_percent": {"B": 60.0, "C": 10.0, "N": 30.0}, "method": "Learned potentials (NEPs) cooled 6 melts of about 100 atoms (starting temperature 3800 to 4200 K) at 8.3 to 130 K/ps, at the design's density. Of several coolings of each, the amorphous one of lowest energy was annealed by the learned potential PET-MAD. The amorphous ones were 6 from NEP89. r²SCAN+rVV10 then relaxed each glass's atoms at 0 K. Springs hindered gas molecules from forming while it was hot, and where there is Si they also hinder any O from bonding to C or H. The density is an input. So fast a quench leaves far more dangling bonds than a real film has, and the composition may really crystallise or unmix. VASP then calculated the cells in r²SCAN+rVV10 at one k-point, without spin. A cell counts as relaxed if no force is over 0.15 eV/Å. A learned potential proposes how the ions follow a strain or a field, and directions in which it slides are pinned. That can leave one cell's modulus a fifth too high. The moduli are Voigt's averages, an upper bound. Neighbours are counted within 0.4 Å of the sum of their covalent radii but not across four-membered rings, and their means are over the atoms other than hydrogen. The mean bond length averages each kind of bond's median, and leaves out bonds to hydrogen. The formation energy is from the elements' crystals and molecules, whose runs had their own cutoff and k-meshes, with no correction. The electrons' responses are plain r²SCAN's. The spectrum is of independent electrons on a finer mesh, with the empty bands raised by HSE06's shift. The index is at 633 nm, from ε∞ in a finite field, with that spectrum's dispersion. A defect's absorption can pull a cell's index below √ε∞.", "check_against_measurements": {"summary": "Against measurements on deposited films, at their measured densities, this method's mean error, and its root-mean-square error in a change, were: Young's modulus 15% high and 31% (9 cases, and 4 with no value); index 31% high and 76% (10 cases, and 7 with no value); dielectric constant κ 4% low and 23% (13 cases, and 1 with no value). Over amorphous materials of all sorts, they were 1% high and 2% for 50 bond lengths, and 1% high and 13% for 53 coordination numbers. The index did no better than predicting no change. No formation energy or thermal conductivity was compared.", "properties": {"Young's modulus": {"bar": "missed, with an error in a change of 31%, against a bar of 22% and 143% for predicting no change", "least_change_taken_as_resolved": "37%"}, "dielectric constant κ": {"bar": "missed, with an error in a change of 23%, against a bar of 15% and 40% for predicting no change", "least_change_taken_as_resolved": "27%"}, "mean bond length": {"bar": "missed, with an error in a change of 2.7% among films, against a bar of 2% and 22% for predicting no change", "least_change_taken_as_resolved": "4%"}, "mean coordination number": {"bar": "missed, with an error in a change of 13% (15% among films), against a bar of 10% and 69% for predicting no change", "least_change_taken_as_resolved": "17%"}}, "failed": {"refractive index": "an error in a change of 76%, against a bar of 3.5% and 18% for predicting no change"}}, "density_g_per_cm3": {"mean": 2.279, "standard_error": 0.0, "cells": 6}, "youngs_modulus_gpa": {"mean": 235.043, "standard_error": 9.146, "cells": 5}, "mean_coordination": {"mean": 3.553, "standard_error": 0.029, "cells": 6}, "mean_bond_length_angstrom": {"mean": 1.569, "standard_error": 0.006, "cells": 6}, "formation_energy_ev_per_atom": {"mean": -0.415, "standard_error": 0.013, "cells": 6}, "pressure_gpa": {"mean": -1.616, "standard_error": 1.595, "cells": 6}, "reuss_lower_bound_on_youngs_modulus_gpa": 198.112, "neighbours": {"B": {"B": {"number": 1.433, "median_distance_angstrom": 1.769}, "C": {"number": 0.647, "median_distance_angstrom": 1.586}, "N": {"number": 1.586, "median_distance_angstrom": 1.472}}, "C": {"B": {"number": 3.883, "median_distance_angstrom": 1.586}, "C": {"number": 0.1, "median_distance_angstrom": 1.559}}, "N": {"B": {"number": 3.172, "median_distance_angstrom": 1.472}}}, "notes_on_the_results": {"remarks": ["Cell 1 gave no response to a field. Its ε∞ was very uneven or far too large, as a level in the gap can make it, and is left out.", "Cell 2 gave no response to a field. Its gap in r²SCAN is under 0.25 eV, which is too narrow for a finite field.", "Cell 3 gave no elastic constants. The learned potential, which proposes the ions' moves, kept sliding into other minima.", "Cell 3 gave no response to a field. Its ε∞ was very uneven or far too large, as a level in the gap can make it, and is left out.", "HSE06's highest filled and lowest empty levels at Γ, which may be a defect's, lie 1.19, 0.23, 1.02, 1.79 eV apart in the cells. It puts the six levels on each side of the gap 0.62 eV further apart, on average, than r²SCAN does."]}, "run_times": ["melt and quenches on learned NEPs in LAMMPS, and an anneal on PET-MAD-S 1.6, 6 runs (100 atoms): 4,791 to 4,851 s each on 4 vCPUs (AMD EPYC).", "r²SCAN+rVV10 relaxation in VASP, 6 runs (100 atoms): 427 to 2,133 s each on 16 vCPUs (AMD EPYC, Intel Xeon).", "r²SCAN response to a field in VASP, 3 runs (100 atoms): 792 to 1,108 s each on 16 vCPUs (AMD EPYC).", "r²SCAN+rVV10 force constants in VASP, 3 runs (100 atoms): 426 to 646 s each on 16 vCPUs (AMD EPYC, Intel Xeon).", "r²SCAN+rVV10 elastic constants in VASP, 5 runs (100 atoms): 464 to 1,351 s each on 16 vCPUs (AMD EPYC, Intel Xeon).", "HSE06 levels in VASP, 4 runs (100 atoms): 48 to 287 s each on 16 vCPUs (AMD EPYC).", "r²SCAN optical spectrum in VASP, 4 runs (100 atoms): 178 to 288 s each on 16 vCPUs (AMD EPYC, Intel Xeon).", "r²SCAN response to a field in VASP, with no result: 50 s on 16 vCPUs (Intel Xeon).", "r²SCAN+rVV10 elastic constants in VASP, with no result: 277 s on 16 vCPUs (AMD EPYC)."]}